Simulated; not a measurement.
{"material": "amorphous Ge₂₅Se₄₅Te₃₀", "family": "selector and phase-change alloys", "design": {"base": "Se", "second": "Ge", "second_percent": 25, "third": "Te", "third_percent": 30, "fourth": null, "fourth_percent": 0}, "nominal_atomic_percent": {"Ge": 25.0, "Se": 45.0, "Te": 30.0}, "method": "One cell of this glass, which learned potentials quenched from the melt and DFT then relaxed. One cell's values scatter about the glass's. The melts were cooled under a load, which was chosen to bring six trial glasses near their measured densities. So fast a quench leaves more disorder than a real glass has, and the composition may really crystallise or unmix. VASP then calculated the cells in r²SCAN+rVV10 at one k-point, without spin. A cell counts as relaxed if no force is over 0.15 eV/Å. A learned potential proposes how the ions follow a strain or a field, and directions in which it slides are pinned. That can leave one cell's modulus a fifth too high. The moduli are Voigt's averages, an upper bound. Neighbours are counted within 0.4 Å of the sum of their covalent radii but not across four-membered rings, and their means are over the atoms. The mean bond length averages each kind of bond's median. The formation energy is from the elements' crystals and molecules, whose runs had their own cutoff and k-meshes, with no correction. The electrons' responses are plain r²SCAN's. The spectrum is of independent electrons on a finer mesh, with the empty bands raised by HSE06's shift. Tauc's line is fitted where α is 100,000 to 400,000 per cm. The index is at 1550 nm, from that spectrum alone. The index leaves out the defects' absorption, below the Tauc gap or under 0.25 eV in r²SCAN. A nearly gapless cell's index can be a fifth from the others'.", "check_against_measurements": {"summary": "Against measurements on chalcogenide films and glasses, this method's mean error, and its root-mean-square error in a change, were: density 3% low and 4% (32 cases, and 1 with no value); Young's modulus 14% low and 20% (32 cases); index 7% high and 11% (18 cases); dielectric constant κ 4% high and 24% (8 cases, and 2 with no value); Tauc gap 22% low and 29% (27 cases). Over amorphous materials of all sorts, they were 1% high and 2% for 50 bond lengths, and 1% high and 13% for 53 coordination numbers. Between like materials the Tauc gap did no better than predicting no change. There were too few cases to judge dielectric constant κ. No formation energy or thermal conductivity was compared.", "properties": {"density": {"bar": "met", "least_change_taken_as_resolved": "10%"}, "Young's modulus": {"bar": "missed, with an error in a change of 20%, against a bar of 13% and 44% for predicting no change", "least_change_taken_as_resolved": "22%"}, "refractive index": {"bar": "missed, with an error in a change of 11%, against a bar of 3.5% and 22% for predicting no change", "least_change_taken_as_resolved": "13%"}, "mean bond length": {"bar": "missed, with an error in a change of 2.7% among films, against a bar of 2% and 22% for predicting no change", "least_change_taken_as_resolved": "4%"}, "mean coordination number": {"bar": "missed, with an error in a change of 13% (15% among films), against a bar of 10% and 69% for predicting no change", "least_change_taken_as_resolved": "17%"}}, "failed": {"Tauc gap, between like materials": "an error in a change of 29%, against a bar of 9% and 24% for predicting no change"}}, "atoms_in_the_cell": {"Ge": 25, "Se": 45, "Te": 30}, "density_g_per_cm3": 4.649, "youngs_modulus_gpa": 17.429, "mean_coordination": 2.5, "mean_bond_length_angstrom": 2.479, "formation_energy_ev_per_atom": -0.097, "static_dielectric_constant": 11.627, "refractive_index": 2.918, "tauc_gap_ev": 1.176, "bulk_modulus_gpa": 12.697, "shear_modulus_gpa": 6.855, "electronic_dielectric_constant": 8.977, "hse06_gap_between_levels_at_gamma_ev": 0.684, "failures": [], "structure_from_the_learned_potential": {"cubic_cell_side_angstrom": 14.826, "positions_angstrom": {"Ge": [[14.041, 11.85, 0.02], [5.695, 10.784, 0.229], [1.217, 13.182, 2.7], [11.7, 5.609, 5.713], [3.823, 6.198, 3.726], [11.924, 3.248, 10.01], [10.964, 2.095, 6.655], [3.519, 14.709, 1.251], [7.006, 14.103, 0.687], [6.007, 8.029, 13.763], [10.9, 0.687, 3.368], [9.569, 1.867, 0.823], [3.57, 3.76, 5.568], [9.26, 13.334, 5.843], [10.461, 12.768, 10.426], [13.75, 13.51, 11.637], [3.341, 2.285, 8.222], [0.799, 1.767, 11.538], [0.353, 6.784, 2.52], [14.624, 8.076, 13.812], [4.1, 9.493, 8.735], [2.106, 8.214, 10.567], [12.05, 8.108, 4.016], [12.209, 10.315, 12.219], [7.575, 11.495, 3.221]], "Se": [[0.085, 14.725, 9.998], [2.194, 1.935, 6.131], [13.827, 6.5, 0.575], [12.764, 8.014, 12.319], [7.655, 9.51, 14.692], [2.556, 5.921, 5.715], [13.789, 12.613, 2.267], [6.104, 2.41, 10.602], [0.427, 4.589, 3.54], [11.006, 13.324, 4.257], [12.383, 1.938, 4.743], [0.189, 8.01, 9.128], [5.675, 12.93, 13.927], [11.841, 11.206, 14.391], [0.805, 10.076, 14.598], [5.144, 3.575, 7.324], [5.221, 6.169, 0.251], [12.41, 1.549, 8.44], [10.897, 9.775, 2.799], [11.33, 7.914, 6.277], [9.731, 3.409, 11.027], [14.375, 8.583, 3.833], [5.6, 0.131, 2.397], [2.6, 7.428, 2.076], [10.109, 10.501, 11.178], [7.108, 13.016, 4.967], [2.803, 10.49, 10.471], [10.609, 3.801, 14.723], [8.71, 12.636, 1.453], [11.509, 5.878, 3.351], [4.142, 9.51, 13.835], [9.956, 4.263, 6.604], [8.808, 1.806, 3.086], [4.068, 7.241, 9.586], [11.505, 14.245, 11.943], [8.779, 9.549, 3.896], [4.4, 3.9, 3.348], [14.008, 11.229, 11.021], [5.817, 7.486, 3.902], [0.118, 13.71, 13.663], [8.062, 0.876, 14.104], [11.562, 0.552, 1.082], [1.567, 11.913, 4.652], [2.646, 12.496, 0.941], [1.918, 0.614, 2.871]], "Te": [[5.12, 10.898, 2.75], [13.93, 4.838, 6.782], [13.538, 3.461, 2.044], [1.755, 6.799, 12.682], [11.867, 12.761, 8.233], [1.75, 3.644, 9.75], [6.525, 11.701, 10.925], [0.111, 2.136, 0.076], [2.347, 13.39, 7.954], [9.446, 7.101, 12.559], [7.898, 4.258, 9.488], [7.223, 7.553, 7.239], [7.367, 5.773, 5.019], [3.578, 1.072, 13.775], [6.294, 4.158, 14.045], [8.052, 13.804, 10.158], [12.804, 5.565, 9.157], [8.729, 0.805, 6.926], [9.96, 11.187, 7.108], [0.461, 9.935, 7.517], [9.416, 6.051, 0.276], [6.878, 7.192, 11.483], [4.261, 0.071, 9.244], [4.495, 3.923, 11.808], [2.571, 3.366, 0.063], [13.248, 2.914, 12.21], [2.881, 9.329, 6.43], [6.368, 10.649, 8.343], [3.688, 13.001, 5.54], [9.3, 6.899, 8.86]]}}, "structure_relaxed_by_dft": {"cubic_cell_side_angstrom": 14.865, "positions_angstrom": {"Ge": [[14.016, 11.998, 0.032], [5.807, 10.659, 0.191], [1.277, 13.264, 2.627], [11.83, 5.629, 5.747], [3.789, 6.305, 3.737], [11.971, 3.226, 9.98], [11.063, 2.102, 6.604], [3.601, 14.589, 1.024], [7.096, 14.015, 0.572], [6.011, 7.811, 13.828], [11.001, 0.595, 3.337], [9.7, 1.756, 0.775], [3.598, 3.867, 5.626], [9.325, 13.356, 5.838], [10.421, 12.755, 10.471], [13.713, 13.644, 11.738], [3.389, 2.322, 8.271], [0.797, 1.705, 11.609], [0.257, 6.888, 2.704], [14.532, 8.175, 13.982], [3.871, 9.57, 8.771], [1.88, 8.332, 10.693], [12.108, 8.203, 4.15], [12.149, 10.406, 12.358], [7.642, 11.501, 3.218]], "Se": [[0.097, 14.708, 10.057], [2.174, 2.061, 6.202], [13.563, 6.91, 0.873], [12.657, 8.09, 12.497], [7.724, 9.32, 14.606], [2.72, 6.089, 5.845], [13.882, 12.588, 2.329], [6.08, 2.612, 10.643], [0.415, 4.7, 3.738], [11.055, 13.269, 4.24], [12.527, 1.794, 4.734], [14.741, 8.259, 9.346], [5.768, 12.776, 13.877], [11.795, 11.358, 14.498], [0.745, 10.229, 14.491], [5.186, 3.65, 7.375], [5.378, 5.986, 0.39], [12.482, 1.537, 8.404], [10.976, 9.85, 2.88], [11.37, 7.895, 6.395], [9.74, 3.327, 10.948], [14.437, 8.688, 4.102], [5.654, 0.085, 2.205], [2.494, 7.495, 2.101], [10.039, 10.525, 11.317], [7.181, 13.092, 4.91], [2.751, 10.567, 10.625], [10.762, 3.752, 14.831], [8.773, 12.538, 1.391], [11.682, 5.984, 3.381], [4.178, 9.343, 13.96], [10.032, 4.245, 6.46], [8.894, 1.684, 3.028], [3.728, 7.284, 9.552], [11.425, 14.311, 11.947], [8.825, 9.513, 3.842], [4.299, 3.991, 3.358], [13.976, 11.344, 11.197], [5.865, 7.521, 3.791], [14.74, 14.011, 13.851], [8.212, 0.751, 14.057], [11.723, 0.486, 1.071], [1.6, 12.11, 4.653], [2.68, 12.376, 0.913], [1.93, 0.68, 2.436]], "Te": [[5.191, 10.906, 2.706], [14.044, 4.888, 6.849], [13.949, 3.157, 2.195], [1.592, 6.846, 12.813], [11.899, 12.593, 8.324], [1.852, 3.655, 9.902], [6.509, 11.586, 10.864], [0.391, 3.698, 14.698], [2.711, 13.28, 7.972], [9.376, 6.92, 12.515], [8.036, 4.361, 9.391], [7.1, 7.536, 7.087], [7.378, 5.758, 4.867], [3.568, 0.752, 13.537], [6.437, 3.982, 14.155], [8.007, 13.709, 10.048], [12.812, 5.563, 9.212], [8.815, 0.814, 6.878], [9.923, 11.177, 7.112], [0.189, 10.262, 7.829], [9.488, 5.943, 0.219], [6.762, 6.827, 11.49], [4.403, 0.125, 9.252], [4.602, 4.091, 11.941], [3.061, 3.118, 0.017], [13.199, 2.79, 12.194], [2.465, 9.498, 6.555], [6.28, 10.47, 8.324], [3.854, 13.0, 5.423], [9.124, 7.027, 8.821]]}}, "run_times": ["melt and quench on a learned NEP in LAMMPS, and an anneal on PET-MAD-S 1.6, 6 runs (100 atoms): 862 to 951 s each on 4 vCPUs (AMD EPYC).", "r²SCAN+rVV10 relaxation in VASP, 6 runs (100 atoms): 604 to 1,672 s each on 16 vCPUs (AMD EPYC, Intel Xeon).", "r²SCAN response to a field in VASP, 4 runs (100 atoms): 1,561 to 3,651 s each on 16 vCPUs (AMD EPYC, Intel Xeon).", "r²SCAN+rVV10 force constants in VASP, 4 runs (100 atoms): 445 to 1,096 s each on 16 vCPUs (AMD EPYC, Intel Xeon).", "r²SCAN+rVV10 elastic constants in VASP, 6 runs (100 atoms): 1,148 to 2,560 s each on 16 vCPUs (AMD EPYC, Intel Xeon).", "HSE06 levels in VASP, 4 runs (100 atoms): 242 to 633 s each on 16 vCPUs (AMD EPYC, Intel Xeon).", "r²SCAN optical spectrum in VASP, 4 runs (100 atoms): 549 to 711 s each on 16 vCPUs (AMD EPYC, Intel Xeon)."]}